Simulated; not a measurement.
{"formula": "CsMnRhCl6", "space_group": "P312", "property": "effective masses", "method": {"name": "r²SCAN+U+rVV10 without spin–orbit coupling or phonons, as the bare bands' conductivity masses, averaged over each edge's carriers at 300 K", "program": "The DFT code and BoltzTraP2 26.3.1"}, "notes": ["A carrier's mass is the harmonic mean over directions.", "The distance to the next band is the least at one k-point, among the states within 0.1 eV of the edge.", "A density-of-states mass is that of one band with both spins which would hold as many carriers.", "The moments are held in their order, which a real crystal may have lost at 300 K. Another order, even of nearly the same energy, can halve or double a heavy mass.", "These masses can depend strongly on the U, and with the same U two codes differed by a quarter in one of our tests. Real carriers in such a crystal may hop as small polarons, which are left out.", "Coordinates of k are in the reciprocal axes of the conventional cell.", "The remaining notes are on the crystal's structure and ground state.", "In our tests on five chlorides and bromides, the gap in r²SCAN with a U was up to 1.5 eV too narrow.", "r²SCAN+U+rVV10 can choose the wrong magnetic order, or give one to a crystal that really has none."], "caution": "Some of these results are doubtful; see the notes after them.", "values": {"electron_mass_mₑ": 10, "electron_masses_by_direction_mₑ": {"in the ab plane": 9.0, "along c": 13}, "electron_density_of_states_mass_mₑ": 14, "effective_density_of_conduction_states_at_300_K_per_cm3": 1.3e+21, "conduction_bottom_at": "near k = (0.67, −0.33, 0.02)", "distance_to_the_next_conduction_band_of_its_spin_eV": 0.01, "distance_to_the_conduction_bottom_of_the_other_spin_eV": 0.0, "hole_mass_mₑ": 13, "hole_masses_by_direction_mₑ": {"in the ab plane": 11, "along c": 22}, "hole_density_of_states_mass_mₑ": 9.7, "effective_density_of_valence_states_at_300_K_per_cm3": 7.6e+20, "valence_top_at": "near k = (0.67, −0.33, 0.02)", "distance_to_the_next_valence_band_of_its_spin_eV": 0.0, "distance_to_the_valence_top_of_the_other_spin_eV": 0.17}, "structure": {"cell": {"a": 6.302, "c": 7.81}, "sites": [["Cs", "1a", 0, 0, 0], ["Mn", "1d", "1/3", "2/3", 0.5], ["Rh", "1f", "2/3", "1/3", 0.5], ["Cl", "6l", 0.3716, 0.0219, 0.6749]], "relaxed_in": "r²SCAN+U+rVV10 (U = 1.7 eV on Mn)", "starting_structure": "a calculated one from the Alexandria database"}, "ground_state": {"method": "r²SCAN+U+rVV10", "program": "dft", "energy_above_hull_meV_per_atom": 50, "magnetic_order": "ferromagnetic", "kind_of_order_is_decided_in_this_method": false}, "notes_on_the_results": {"notes": ["The remaining notes are on the crystal's structure and ground state.", "The magnetic order is undecided, since the lowest states are too close to rank with confidence."], "on_the_method": {"known_error": "We have no test on magnets or on bands as narrow as its electrons' and holes', whose masses depend strongly on the functional and the U, and whose real carriers often hop as small polarons."}}, "run_times": {"this_property": ["r²SCAN+U+rVV10 single point with band energies, 6 runs (9 atoms, 192 k-points, spin-polarised): from 17 s (bands at 175 k-points) to 59 s (bands at 320 k-points) on 16 vCPUs, summing to 2.7 min.", "BoltzTraP2, band interpolation and Boltzmann transport (9 atoms, 11 bands, 217 irreducible k-points): 9 s on 4 vCPUs (AMD EPYC).", "Together these used 44 vCPU-minutes."]}}